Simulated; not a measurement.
{"formula": "TaNb4In", "space_group": "C2/m", "property": "Bader charges", "method": {"name": "r²SCAN, with Bader's analysis of the density", "program": "our DFT code", "known_error": "In our tests on over 100 crystals, our DFT code's and VASP's mean charges of an element differed by 0.01 e in the median, and by about 0.3 e at most, in perchlorates, where our DFT code's match a calculation with all the electrons."}, "notes": ["A Bader charge is not an oxidation state: in a salt it's usually smaller, and in an alloy it also counts how the atoms share the space.", "Our own script averages the atoms' charges, and gives any maximum of the density on a bond between two like atoms of a non-metal or metalloid to those atoms.", "Electrons between the atoms, as in an electride, count as an atom's unless the density has a maximum there.", "The values leave out spin–orbit coupling."], "values": {"mean_charges_e": {"Ta": 0.0, "Nb": 0.17, "In": -0.68}, "mean_basin_volumes_Å3": {"Ta": 19.1, "Nb": 17.9, "In": 21.3}}, "structure": {"cell": {"a": 10.227, "b": 3.485, "c": 6.545, "beta": 106.33}, "sites": [["Ta", "2a", 0, 0, 0], ["Nb", "4i", 0.3261, 0, 0.6793], ["Nb", "4i", 0.3336, 0, 0.1637], ["In", "2c", 0, 0, 0.5]], "relaxed_in": "r²SCAN", "starting_structure": "a calculated one from the Alexandria database"}, "ground_state": {"method": "r²SCAN", "program": "our DFT code", "energy_above_hull_meV_per_atom": 73, "magnetic_order": "none"}, "run_times": {"this_property": ["Our DFT code, r²SCAN single point with Bader charges (6 atoms, 784 k-points): 39 s on 4 vCPUs (AMD EPYC)."]}}